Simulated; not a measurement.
{"formula": "C6H9Cl3O3", "space_group": "P2_1", "property": "relaxed structure and formation energy", "method": {"name": "r²SCAN+rVV10", "program": "dft", "known_error": "On molecular and organic crystals with hydrogen in our tests, none with a Hubbard U, it put 14 formation energies 0.1 eV per atom below their measured enthalpies, and made volumes 5% too small, on average. Its competing phases and elements may have used any of our builds. Put on one zero, their energies agreed within 0.13 meV per atom in nine of ten, but about one magnetic run in fifty ended in another state."}, "notes": ["The hull is built from a list of measured and predicted phases of these elements, in the same method. Most of those were relaxed by a learned potential and then loosely by DFT, which in a few left the potential's cell as it was.", "The formation energy leaves out zero-point energy, which matters with so much hydrogen.", "The cohesive energy is relative to free atoms, and not to free molecules.", "An organic compound can lie far above the hull and still keep, since its bonds change only over high barriers.", "The groups are judged by their atoms' distances, and leave out bonds to metals.", "A label such as C1 counts that element's sites, in the structure's order.", "The formation energy is relative to graphite, H₂ molecules, O₂ molecules and Cl₂ molecules.", "Our list of phases has no other structure of this formula, so none was compared.", "In a crystal of molecules, the gap in r²SCAN+rVV10 was typically 35 to 45% narrower than by G₀W₀ in our tests."], "values": {"formation_energy_eV_per_atom": -0.439, "energy_above_hull_meV_per_atom": 253, "cohesive_energy_eV_per_atom": 4.24, "band_gap_eV": 4.91, "gap_is_direct": false, "least_direct_gap_eV": 4.95, "density_g_per_cm3": 1.63, "volume_Å3_per_atom": 11.43, "magnetic_order": "none", "covalent_groups_of_non_metals_per_formula_unit": {"C6H9Cl3O3": 1}, "dimensions_of_bonding": 0, "is_polar": true, "nearest_neighbours_Å": {"H–O": 0.98, "C–H": 1.09, "C–O": 1.21, "C–C": 1.51, "C–Cl": 1.77}, "neighbours": {"C1 and C2": "3 H at 1.09 Å and 1 C at 1.51 Å", "C3 and C5": "1 H at 1.09 to 1.10 Å, 1 O at 1.38 to 1.48 Å and 2 C at 1.51 to 1.56 Å", "C4": "2 O at 1.21 and 1.32 Å (125° apart) and 1 C at 1.54 Å", "C6": "1 C at 1.56 Å and 3 Cl (1 at 1.77, 1 at 1.78 and 1 at 1.79 Å)", "H1, H2, H3, H4, H5, H6, H7 and H8": "1 C at 1.09 to 1.10 Å", "H9": "1 O at 0.98 Å, facing 1 O at 1.85 Å (O–H···O 143°)", "O1": "2 C at 1.32 and 1.48 Å (117° apart)", "O2": "1 C at 1.21 Å", "O3": "1 H at 0.98 Å and 1 C at 1.38 Å", "Cl1, Cl2 and Cl3": "1 C at 1.77 to 1.79 Å"}, "lowest_mixture_of_other_formulas": [{"formula": "(H3O)Cl", "space_group": "R3m", "share_of_atoms": 0.714, "formation_energy_eV_per_atom": -0.969, "structure_is_from": "the Materials Project"}, {"formula": "C", "share_of_atoms": 0.286}], "energy_above_that_mixture_meV_per_atom": 253}, "measured": ["Measured at 123 K: a = 8.646 Å, b = 5.644 Å, c = 10.865 Å and β = 109.45° (Takahashi et al., CrystEngComm, 2006; COD 7203264). The relaxed volume is 4.0% smaller. In the measured cell, the relaxed fractional coordinates put every atom but H within 0.10 Å of its measured place, and every H within 0.18 Å. A measured place of H is often rough, above all where it was found with X-rays, which hardly see H and put it too near the atom that it is bonded to.", "Measured: volume 11.90 Å³/atom (123 K, diffraction)."], "structure": {"cell": {"a": 8.525, "b": 5.595, "c": 10.719, "beta": 110.2}, "sites": [["C", "2a", 0.056, 0, 0.3875], ["C", "2a", 0.0867, 0.5473, 0.8615], ["C", "2a", 0.1051, 0.488, 0.73], ["C", "2a", 0.3164, 0.6048, 0.6437], ["C", "2a", 0.4386, 0.8012, 0.6356], ["C", "2a", 0.4333, 0.361, 0.2237], ["H", "2a", 0.0091, 0.4124, 0.8856], ["H", "2a", 0.0344, 0.9632, 0.4803], ["H", "2a", 0.0267, 0.7209, 0.8575], ["H", "2a", 0.1145, 0.1751, 0.3941], ["H", "2a", 0.1438, 0.8673, 0.3755], ["H", "2a", 0.1663, 0.3154, 0.734], ["H", "2a", 0.2083, 0.5494, 0.9406], ["H", "2a", 0.3697, 0.9673, 0.599], ["H", "2a", 0.4439, 0.3444, 0.4907], ["O", "2a", 0.2207, 0.67, 0.7113], ["O", "2a", 0.311, 0.412, 0.5908], ["O", "2a", 0.4807, 0.2137, 0.4466], ["Cl", "2a", 0.2701, 0.5399, 0.2442], ["Cl", "2a", 0.3438, 0.0929, 0.1401], ["Cl", "2a", 0.4721, 0.0222, 0.8742]], "relaxed_in": "r²SCAN+rVV10", "before_relaxation": {"source": "a measured one from the Crystallography Open Database", "space_group": "P2_1", "cell": {"a": 8.646, "b": 5.644, "c": 10.865, "beta": 109.45}, "sites": [["C", "2a", 0.052, 0, 0.3828], ["C", "2a", 0.0877, 0.5531, 0.8606], ["C", "2a", 0.107, 0.4919, 0.731], ["C", "2a", 0.3144, 0.6068, 0.6433], ["C", "2a", 0.4347, 0.8026, 0.6366], ["C", "2a", 0.4381, 0.3547, 0.2259], ["H", "2a", 0.0179, 0.4345, 0.8821], ["H", "2a", 0.0305, 0.9612, 0.4635], ["H", "2a", 0.037, 0.7099, 0.8549], ["H", "2a", 0.0992, 0.1594, 0.3899], ["H", "2a", 0.1292, 0.8848, 0.3687], ["H", "2a", 0.1575, 0.3312, 0.7363], ["H", "2a", 0.1957, 0.5546, 0.9288], ["H", "2a", 0.3726, 0.9505, 0.6001], ["H", "2a", 0.4573, 0.3313, 0.4993], ["O", "2a", 0.2196, 0.6714, 0.7106], ["O", "2a", 0.3102, 0.4165, 0.5919], ["O", "2a", 0.4856, 0.2205, 0.4474], ["Cl", "2a", 0.2778, 0.5323, 0.2447], ["Cl", "2a", 0.3527, 0.087, 0.1479], ["Cl", "2a", 0.4717, 0.0105, 0.8745]]}}, "notes_on_the_results": {"notes": ["DFT reaches this structure both by itself and after a learned potential has taken the relaxation's first steps. No distortion of lower symmetry was looked for, except any that an order of spins or orbitals brings, so the crystal may be unstable against one.", "The strongest bonds, judged by their lengths, form separate C₆H₉O₃Cl₃ groups, and the shortest contact between those is H–O at 1.85 Å. Between atoms other than H it is O–O at 2.69 Å.", "The relaxed crystal is itself among the listed phases, and the Materials Project or the COD lists a sample in its space group.", "No moments survive from a start with parallel spins.", "The band gap is indirect, from a point near k = (0.49, 0.31, 0.01) to a point near k = (0, 0.44, 0.5). The least direct gap lies at a point near k = (0.07, 0.42, −0.15). Here k is in the reciprocal axes of the conventional cell."]}, "run_times": {"relaxation_and_ground_state": ["The learned potential PET-MAD, first guess at the structure, which DFT may not use (42 atoms): 28 s on 4 vCPUs (AMD EPYC).", "r²SCAN+rVV10 single point, 2 runs (42 atoms, 24 k-points, spin-polarised): 14 to 15 s each on 16 vCPUs (AMD EPYC).", "r²SCAN+rVV10 relaxation, 3 runs (42 atoms): from 21 s (96 k-points, 2 steps) to 36 s (24 k-points, 13 steps) on 16 vCPUs (AMD EPYC), summing to 85 s.", "r²SCAN+rVV10 single point with band energies, 4 runs (42 atoms, 24 k-points): from 10 s (bands at 13 k-points) to 19 s (bands at 46 k-points) on 16 vCPUs (AMD EPYC), summing to 61 s.", "Together these used 49 vCPU-minutes."]}}